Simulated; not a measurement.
{"material": "amorphous Si₇₂Ca₂₈ oxynitride with 67% N", "family": "silicate glasses and oxynitrides", "design": {"base": "Si", "second": "Ca", "second_percent": 28, "third": null, "third_percent": 0, "fourth": null, "fourth_percent": 0, "nitrogen": 67}, "nominal_atomic_percent": {"Ca": 12.24, "N": 37.72, "O": 18.58, "Si": 31.46}, "method": "The learned potential PET-MAD-S 1.6 cooled 6 melts of about 100 atoms (starting temperature 3400 to 3800 K) at 74 to 84 K/ps, with its pressure corrected to DFT's, to 45% of their starting temperature, and then to 300 K in a few ps. r²SCAN+rVV10 then relaxed each glass's atoms and volume at 0 K. Springs kept the hot anions from pairing. So fast a quench leaves more disorder than a real glass has, and the composition may really crystallise or unmix. VASP then calculated the cells in r²SCAN+rVV10 at one k-point, without spin. A cell counts as relaxed if no force is over 0.15 eV/Å. A learned potential proposes how the ions follow a strain or a field, and directions in which it slides are pinned. That can leave one cell's modulus a fifth too high. The moduli are Voigt's averages, an upper bound. Neighbours are counted within 1.32 times the cation's usual distance to its three nearest anions, and their means are over the cations. The mean bond length averages each kind of bond's median. The formation energy is from the elements' crystals and molecules, whose runs had their own cutoff and k-meshes, with no correction. The electrons' responses are plain r²SCAN's. The spectrum is of independent electrons on a finer mesh, with the empty bands raised by HSE06's shift. Tauc's line is fitted where α is 30,000 to 200,000 per cm, and no gap is given where it ends well below the cells' lowest transitions. The index is at 633 nm, from ε∞ in a finite field, with that spectrum's dispersion.", "check_against_measurements": {"summary": "Against measurements on dense films and bulk glasses of oxides and oxynitrides, this method's mean error, and its root-mean-square error in a change, were: density 1% low and 5% (45 cases); Young's modulus 18% low and 21% (29 cases); index 1% high and 3% (34 cases); dielectric constant κ 3% low and 37% (76 cases); Tauc gap 13% low and 23% (31 cases, and 1 with no value). Over amorphous materials of all sorts, they were 1% high and 2% for 50 bond lengths, and 1% high and 13% for 53 coordination numbers. No formation energy or thermal conductivity was compared.", "properties": {"density": {"bar": "met", "least_change_taken_as_resolved": "12%"}, "Young's modulus": {"bar": "missed, with an error in a change of 21% (23% among films), against a bar of 11% and 64% for predicting no change", "least_change_taken_as_resolved": "26%"}, "refractive index": {"bar": "missed, with an error in a change of 4.1% among films, against a bar of 3.5% and 19% for predicting no change", "least_change_taken_as_resolved": "7%"}, "dielectric constant κ": {"bar": "missed, with an error in a change of 37% (45% among films), against a bar of 15% and 90% for predicting no change", "least_change_taken_as_resolved": "45%"}, "Tauc gap": {"bar": "missed, with an error in a change of 23%, against a bar of 9% and 39% for predicting no change", "least_change_taken_as_resolved": "26%"}, "mean bond length": {"bar": "missed, with an error in a change of 2.7% among films, against a bar of 2% and 22% for predicting no change", "least_change_taken_as_resolved": "4%"}, "mean coordination number": {"bar": "missed, with an error in a change of 13% (15% among films), against a bar of 10% and 69% for predicting no change", "least_change_taken_as_resolved": "17%"}}}, "density_g_per_cm3": {"mean": 2.939, "standard_error": 0.024, "cells": 6}, "youngs_modulus_gpa": {"mean": 142.927, "standard_error": 4.341, "cells": 6}, "refractive_index": {"mean": 1.908, "standard_error": 0.014, "cells": 4}, "static_dielectric_constant": {"mean": 9.926, "standard_error": 0.452, "cells": 4}, "tauc_gap_ev": {"mean": 4.651, "standard_error": 0.099, "cells": 4}, "mean_coordination": {"mean": 4.656, "standard_error": 0.035, "cells": 6}, "mean_bond_length_angstrom": {"mean": 2.009, "standard_error": 0.01, "cells": 6}, "formation_energy_ev_per_atom": {"mean": -1.827, "standard_error": 0.007, "cells": 6}, "reuss_lower_bound_on_youngs_modulus_gpa": 135.845, "neighbours": {"Ca": {"N": {"number": 3.836, "median_distance_angstrom": 2.524}, "O": {"number": 2.521, "median_distance_angstrom": 2.444}}, "N": {"Ca": {"number": 1.239, "median_distance_angstrom": 2.524}, "Si": {"number": 2.496, "median_distance_angstrom": 1.727}}, "O": {"Ca": {"number": 1.643, "median_distance_angstrom": 2.444}, "Si": {"number": 1.714, "median_distance_angstrom": 1.666}}, "Si": {"N": {"number": 2.984, "median_distance_angstrom": 1.727}, "O": {"number": 1.016, "median_distance_angstrom": 1.666}}}, "spectrum": {"note": "Near and below the gap it includes the defect states that so fast a quench leaves.", "photon_energy_ev": [3.7, 4.2, 4.7, 5.2, 5.7, 6.2, 6.7, 7.2, 7.7], "epsilon_2": [0.0, 0.017, 0.089, 0.216, 0.581, 1.163, 1.687, 2.284, 2.881]}, "notes_on_the_results": {"remarks": ["HSE06's highest filled and lowest empty levels at Γ, which may be a defect's, lie 3.94, 3.77, 4.18, 4.20 eV apart in the cells. It puts the six levels on each side of the gap 0.97 eV further apart, on average, than r²SCAN does.", "Tauc's line is fitted to the cells' mean r²SCAN spectrum of independent electrons, raised by that much, where α is 30,000 to 200,000 cm⁻¹. α first reaches 10,000 cm⁻¹ at 4.70 eV and 100,000 cm⁻¹ at 5.95 eV.", "The cells' own indices are 1.897, 1.945, 1.878, 1.910, and those cells' mean density is 2.929 g/cm³."]}, "run_times": ["melt and quench on the learned potential PET-MAD-S 1.6 (with VASP's single points, to correct its pressure), 6 runs (96 to 101 atoms): 5,130 to 8,223 s each on 4 vCPUs (AMD EPYC).", "r²SCAN+rVV10 relaxation in VASP, 6 runs (96 to 101 atoms): 300 to 851 s each on 16 vCPUs (AMD EPYC, Intel Xeon).", "r²SCAN response to a field in VASP, 4 runs (100 to 101 atoms): 817 to 1,579 s each on 16 vCPUs (AMD EPYC, Intel Xeon).", "r²SCAN+rVV10 force constants in VASP, 4 runs (100 to 101 atoms): 551 to 749 s each on 16 vCPUs (AMD EPYC, Intel Xeon).", "r²SCAN+rVV10 elastic constants in VASP, 6 runs (96 to 101 atoms): 514 to 1,214 s each on 16 vCPUs (AMD EPYC, Intel Xeon).", "HSE06 levels in VASP, 4 runs (100 to 101 atoms): 89 to 172 s each on 16 vCPUs (AMD EPYC, Intel Xeon).", "r²SCAN optical spectrum in VASP, 4 runs (100 to 101 atoms): 449 to 759 s each on 16 vCPUs (AMD EPYC, Intel Xeon)."]}